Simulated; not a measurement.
{"formula": "Nb2As", "space_group": "Pnma", "property": "Bader charges", "method": {"name": "r²SCAN, with Bader's analysis of the density", "program": "our DFT code", "known_error": "In our tests on over 100 crystals, our DFT code's and VASP's mean charges of an element differed by 0.01 e in the median, and by about 0.3 e at most, in perchlorates, where our DFT code's match a calculation with all the electrons."}, "notes": ["Sites are numbered by element in the order of the structure's list, and are given only where an element's atoms differ by 0.05 e or more.", "A Bader charge is not an oxidation state: in a salt it's usually smaller, and in an alloy it also counts how the atoms share the space.", "Our own script averages the atoms' charges, and gives any maximum of the density on a bond between two like atoms of a non-metal or metalloid to those atoms.", "Electrons between the atoms, as in an electride, count as an atom's unless the density has a maximum there."], "values": {"mean_charges_e": {"Nb": 0.72, "As": -1.43}, "charges_of_unlike_sites_e": {"Nb1": 0.81, "Nb2": 0.62}, "mean_basin_volumes_Å3": {"Nb": 15.9, "As": 19.3}}, "structure": {"cell": {"a": 6.867, "b": 3.522, "c": 8.445}, "sites": [["Nb", "4c", 0.0383, 0.25, 0.1632], ["Nb", "4c", 0.1433, 0.25, 0.5593], ["As", "4c", 0.2562, 0.25, 0.8531]], "relaxed_in": "r²SCAN", "starting_structure": "a calculated one from the Open Quantum Materials Database"}, "ground_state": {"method": "r²SCAN", "program": "our DFT code", "energy_above_hull_meV_per_atom": 55, "magnetic_order": "none"}, "notes_on_the_results": {"notes": ["The remaining notes are on the crystal's structure and ground state.", "The crystal lies 55 meV per atom above another structure of this formula, one built by analogy in space group Pnnm.", "Another structure of this formula, one from the Materials Project in space group Pmma, lies 50 meV per atom below the crystal."]}, "run_times": {"this_property": ["Our DFT code, r²SCAN single point with Bader charges (12 atoms, 400 k-points): 95 s on 4 vCPUs (Intel Xeon)."]}}